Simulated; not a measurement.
{"material": "amorphous SiO₂/largely crystalline HfO₂ with an oxide layer of 75% Te and 25% Dy", "family": "dipole layers between amorphous silica and largely crystalline hafnia", "design": {"dopant": "Te", "codopant": "Dy", "share": 25}, "added_cations_1e14_per_cm2": {"Dy": 1.81, "Te": 5.44}, "method": "Learned potentials made this structure. NEP89 quenched the two films, and PET-MAD relaxed them, and then, with every mass set to 25 u, melted the middle of the stack at 5000 K, held it at 3200 K for 4.5 ps, cooled it to 1400 K in 9 ps and then to 100 K, and relaxed it. r²SCAN in our DFT code at 500 eV (PAW, Γ point, dipole correction) then relaxed it for up to 12 steps, towards 0.12 eV/Å. Atoms tagged 0 stayed where the potentials put them, and those tagged 2 moved as one body. The undoped stacks' and crystalline oxides' values were calculated beforehand in our DFT code, with the same PAW files. A threshold shift is the vacuum step of a blank, which is the same stack with a layer of HfO₂, less this stack's. The learned potential is poor for open 4f shells, so it melted Y in place of Dy, and only the DFT relaxation tells the two apart. There Dy is trivalent, with its 4f electrons held in the core, so their levels are left out of the gap.", "check_against_measurements": "This method missed its check: for six elements, differences between mean shifts were 0.32 V off, where 0.25 was allowed and predicting no change gives 0.44. That supports a large change's direction, and not its size. The other quantities are unchecked. Measured with Dy alone, in other stacks: about −0.25 V from a 1 nm cap, of which an unknown share reached the interface (Van Elshocht et al., Journal of Vacuum Science and Technology B 27, 209, 2009). No measured shift was compared for Te.", "limits": "There is no silicon channel, gate metal or fixed charge, and the layer was put at the interface by hand. The potentials have no explicit long-range electrostatics. PET-MAD's energies favour large dipoles more than r²SCAN's do, so it probably exaggerates differences between layers. The slab's free faces can set its gap. The melt's height is fixed by an assumed volume for each oxide, which the added thickness mostly repeats.", "note": "This is one small glass. Its step scatters from glass to glass by 0.6 to 1.2 V, depending on the layer, so only the mean of many is a prediction. A state's shares are as our DFT code divides it among the atoms, and another division would give other shares.", "caution": "Some of these results are doubtful; see the notes after them.", "zero_of_the_shifts": "The blank only adds HfO₂ to HfO₂, which should shift nothing, yet its vacuum step lies 0.26 ± 0.05 V from that of the stack with no layer, for an unknown cause. So the zero of these shifts is unsure by about that much, and those from the blank were mostly more negative than the measured ones.", "threshold_shift_of_all_cells_V": {"mean": -0.775, "standard_error": 0.076, "cells": 127, "mean_from_the_stack_with_no_layer": -0.503}, "r2SCAN": {"vacuum_step_hafnia_less_silica_eV": 1.407, "slab_gap_eV": 0.663, "highest_filled_state_shares": {"O": 0.95, "Si": 0.0, "Hf": 0.04, "Te": 0.0, "Dy": 0.0}, "lowest_empty_state_shares": {"O": 0.45, "Si": 0.06, "Hf": 0.0, "Te": 0.49, "Dy": 0.0}, "threshold_shift_V": -3.313, "largest_force_left_eV_per_angstrom": 0.099, "dopants": {"Dy": {"effective_coordination_number": 6.26, "oxygen_bond_angstrom": 2.297, "share_of_its_oxygens_on_Si": 0.09, "share_of_its_oxygens_on_Hf": 0.64}, "Te": {"effective_coordination_number": 3.0, "oxygen_bond_angstrom": 1.905, "share_of_its_oxygens_on_Si": 0.24, "share_of_its_oxygens_on_Hf": 0.47}}, "Si_O_Si_bridges": 45, "oxygens_on_one_Si": 6, "O_O_bonds": 0}, "structure_from_the_learned_potentials": {"cell_angstrom": [10.5, 10.5, 30.0], "elements": "O O O O O Si O Si O O O O Si O Si O Si O Si O O O O Si O Si Si Si O Si O O O Si O Si Si O Si Si O O Si O O Si O Si O O O O O O O Si Si O O O O Si O O O O O O Si O O Si O Hf O O O O Hf Hf O O Hf O O Hf O O Hf O Hf O O O O O Hf O Hf O O O O O O O Hf O O O Hf Hf Hf O O Hf O Hf Hf O O O Hf Hf Hf O O O O O O Hf Hf Hf O O Hf O O O O O O Hf Te O O O O O O O Te O Te O O O Te O O O Dy O Dy Te Te", "tags": "00010111010101100110000000010110111000000010110111001100010111111011110112222121121122112121222212112222122121122112121222111122211211121111121211111111111111111111111", "positions_angstrom": [[1.98, 3.914, 7.964], [7.871, 2.614, 8.082], [5.545, 5.747, 6.586], [4.401, 6.903, 9.104], [4.013, 0.08, 6.006], [1.129, 0.569, 12.035], [3.607, 5.207, 10.771], [3.739, 6.018, 12.225], [9.98, 6.447, 5.204], [0.675, 1.962, 12.67], [4.756, 4.007, 8.354], [8.455, 1.938, 12.818], [0.583, 4.335, 8.694], [5.924, 8.88, 10.421], [3.446, 9.22, 11.985], [0.914, 9.46, 8.944], [7.845, 2.907, 6.467], [2.057, 1.446, 17.093], [2.175, 10.39, 9.504], [8.814, 4.104, 5.946], [8.344, 1.584, 5.632], [6.611, 7.559, 8.263], [1.002, 4.284, 5.551], [5.262, 9.753, 6.622], [1.362, 9.98, 6.43], [8.335, 0.04, 6.154], [10.143, 5.045, 6.045], [9.088, 9.854, 10.946], [5.351, 8.254, 5.999], [9.254, 5.759, 13.084], [10.38, 10.037, 11.904], [2.798, 0.661, 8.258], [2.844, 5.293, 13.35], [6.22, 10.02, 11.542], [8.834, 4.001, 16.183], [9.176, 7.733, 5.843], [5.084, 4.227, 6.784], [10.095, 8.07, 7.14], [2.203, 3.553, 6.376], [0.196, 9.522, 7.495], [6.27, 3.27, 6.216], [4.989, 9.603, 8.209], [7.304, 2.377, 11.76], [9.394, 0.018, 7.409], [8.986, 0.661, 9.922], [4.7, 5.293, 9.518], [2.123, 1.965, 6.071], [6.496, 5.162, 11.83], [7.777, 9.703, 11.898], [6.159, 5.237, 10.237], [6.756, 10.362, 6.493], [8.835, 9.25, 5.225], [3.284, 7.61, 12.177], [4.905, 9.766, 12.488], [10.26, 2.956, 8.867], [2.582, 0.539, 6.659], [6.294, 7.138, 6.716], [3.177, 9.431, 10.359], [7.734, 7.048, 6.035], [10.416, 6.658, 12.247], [8.146, 3.002, 10.528], [9.864, 2.616, 13.378], [9.797, 4.217, 13.116], [5.326, 5.982, 12.613], [1.618, 0.98, 10.54], [10.331, 5.324, 7.647], [6.305, 1.148, 11.33], [0.559, 5.218, 10.073], [8.862, 2.224, 9.311], [6.431, 3.611, 12.338], [3.7, 4.014, 5.968], [5.385, 8.248, 9.055], [0.357, 8.73, 16.288], [1.836, 7.337, 23.268], [5.334, 0.654, 24.796], [0.086, 0.967, 22.969], [5.332, 3.461, 24.733], [0.155, 5.002, 19.004], [8.837, 2.087, 23.263], [5.32, 1.026, 19.301], [2.323, 10.167, 12.712], [1.834, 0.654, 24.79], [3.634, 3.737, 20.656], [7.07, 7.386, 19.271], [5.337, 8.714, 24.742], [5.337, 7.338, 23.272], [8.826, 1.545, 17.119], [1.81, 2.344, 21.135], [3.587, 10.002, 24.367], [3.596, 2.324, 19.252], [0.087, 10.004, 24.365], [0.158, 7.602, 19.27], [3.585, 0.968, 22.975], [8.836, 5.901, 24.793], [5.331, 5.9, 24.795], [7.09, 8.746, 22.79], [1.923, 1.103, 19.491], [0.085, 6.22, 22.973], [1.896, 8.86, 17.685], [3.393, 10.243, 18.994], [1.834, 5.9, 24.789], [3.585, 6.221, 22.973], [1.832, 3.461, 24.728], [7.085, 6.222, 22.98], [5.027, 1.035, 17.175], [3.579, 3.49, 22.778], [0.083, 4.75, 24.358], [1.717, 6.816, 17.381], [0.085, 8.741, 22.787], [6.912, 2.323, 19.158], [0.068, 3.685, 20.64], [3.582, 4.751, 24.359], [5.334, 2.086, 23.266], [8.807, 4.86, 20.785], [5.486, 4.892, 20.573], [7.087, 10.004, 24.371], [5.335, 2.378, 21.144], [1.834, 2.086, 23.259], [7.057, 8.933, 20.598], [1.839, 8.712, 24.737], [8.834, 3.462, 24.732], [0.08, 3.492, 22.774], [1.78, 6.223, 19.505], [5.118, 6.436, 19.286], [0.129, 8.995, 20.709], [8.853, 2.352, 21.084], [7.084, 3.495, 22.78], [7.086, 0.972, 22.982], [8.837, 8.713, 24.745], [0.23, 2.32, 19.055], [1.876, 7.567, 21.151], [7.084, 4.751, 24.364], [7.109, 3.648, 20.622], [3.56, 9.024, 20.711], [8.872, 7.552, 21.137], [8.84, 0.655, 24.792], [8.94, 6.37, 19.399], [8.894, 9.992, 20.736], [3.474, 5.142, 19.14], [1.833, 10.179, 21.035], [0.617, 10.09, 18.814], [3.594, 8.744, 22.785], [3.384, 7.726, 19.075], [8.837, 7.34, 23.273], [7.111, 5.347, 16.755], [9.18, 6.655, 17.252], [5.22, 7.628, 21.068], [7.941, 5.796, 12.111], [3.156, 9.48, 16.322], [5.412, 6.048, 17.348], [5.262, 10.15, 20.856], [9.287, 8.344, 10.251], [3.57, 0.85, 16.02], [3.837, 2.99, 14.851], [3.302, 4.694, 15.219], [1.792, 4.813, 20.981], [9.928, 2.152, 14.9], [7.584, 4.934, 18.57], [7.832, 2.406, 15.791], [1.553, 4.316, 15.749], [6.356, 3.55, 16.496], [9.044, 6.511, 14.445], [0.306, 2.923, 16.88], [6.924, 10.213, 19.018], [8.723, 1.016, 19.224], [0.361, 7.152, 10.518], [0.121, 6.861, 16.048]]}, "structure_after_r2SCAN": {"cell_angstrom": [10.5, 10.5, 30.0], "elements": "O O O O O Si O Si O O O O Si O Si O Si O Si O O O O Si O Si Si Si O Si O O O Si O Si Si O Si Si O O Si O O Si O Si O O O O O O O Si Si O O O O Si O O O O O O Si O O Si O Hf O O O O Hf Hf O O Hf O O Hf O O Hf O Hf O O O O O Hf O Hf O O O O O O O Hf O O O Hf Hf Hf O O Hf O Hf Hf O O O Hf Hf Hf O O O O O O Hf Hf Hf O O Hf O O O O O O Hf Te O O O O O O O Te O Te O O O Te O O O Dy O Dy Te Te", "tags": "00010111010101100110000000010110111000000010110111001100010111111011110112222121121122112121222212112222122121122112121222111122211211121111121211111111111111111111111", "positions_angstrom": [[1.98, 3.914, 7.964], [7.871, 2.614, 8.082], [5.545, 5.747, 6.586], [4.395, 6.883, 9.081], [4.013, 0.08, 6.006], [1.122, 0.493, 12.09], [3.551, 5.178, 10.739], [3.661, 5.932, 12.239], [9.98, 6.447, 5.204], [0.598, 1.797, 12.831], [4.756, 4.007, 8.354], [8.423, 1.828, 12.879], [0.583, 4.335, 8.694], [5.928, 8.838, 10.408], [3.458, 9.158, 11.983], [0.914, 9.46, 8.944], [7.845, 2.907, 6.467], [1.646, 1.398, 17.381], [2.172, 10.395, 9.529], [8.814, 4.104, 5.946], [8.344, 1.584, 5.632], [6.611, 7.559, 8.263], [1.002, 4.284, 5.551], [5.262, 9.753, 6.622], [1.362, 9.98, 6.43], [8.335, 0.04, 6.154], [10.143, 5.045, 6.045], [9.114, 9.759, 10.904], [5.351, 8.254, 5.999], [9.118, 5.615, 13.188], [10.427, 9.905, 11.837], [2.798, 0.661, 8.258], [2.685, 5.264, 13.305], [6.245, 9.937, 11.558], [8.56, 3.975, 16.246], [9.176, 7.733, 5.843], [5.084, 4.227, 6.784], [10.095, 8.07, 7.14], [2.203, 3.553, 6.376], [0.196, 9.522, 7.495], [6.27, 3.27, 6.216], [4.989, 9.603, 8.209], [7.309, 2.287, 11.806], [9.394, 0.018, 7.409], [9.011, 0.59, 9.892], [4.671, 5.273, 9.532], [2.123, 1.965, 6.071], [6.433, 5.061, 11.847], [7.81, 9.589, 11.854], [6.12, 5.185, 10.246], [6.756, 10.362, 6.493], [8.835, 9.25, 5.225], [3.266, 7.55, 12.119], [4.93, 9.661, 12.492], [10.26, 2.956, 8.867], [2.582, 0.539, 6.659], [6.294, 7.138, 6.716], [3.191, 9.427, 10.354], [7.734, 7.048, 6.035], [10.308, 6.54, 12.356], [8.154, 2.906, 10.56], [9.795, 2.504, 13.555], [9.723, 4.093, 13.194], [5.247, 5.862, 12.622], [1.608, 0.959, 10.594], [10.331, 5.324, 7.647], [6.331, 1.052, 11.337], [0.528, 5.297, 10.034], [8.867, 2.184, 9.321], [6.377, 3.501, 12.32], [3.7, 4.014, 5.968], [5.37, 8.23, 9.053], [0.01, 8.576, 16.491], [1.421, 7.136, 23.497], [4.919, 0.453, 25.024], [-0.329, 0.767, 23.198], [4.918, 3.26, 24.962], [-0.221, 4.761, 19.118], [8.422, 1.886, 23.492], [4.939, 0.845, 19.541], [2.333, 10.086, 12.722], [1.419, 0.454, 25.02], [3.228, 3.536, 20.903], [6.656, 7.186, 19.475], [4.922, 8.514, 24.97], [4.922, 7.138, 23.501], [8.526, 1.571, 17.322], [1.399, 2.16, 21.366], [3.172, 9.802, 24.596], [3.193, 2.11, 19.521], [-0.327, 9.804, 24.594], [-0.241, 7.391, 19.5], [3.17, 0.768, 23.204], [8.421, 5.701, 25.022], [4.916, 5.7, 25.024], [6.675, 8.546, 23.019], [1.499, 0.924, 19.736], [-0.329, 6.02, 23.202], [1.531, 8.717, 17.954], [2.925, 10.016, 19.19], [1.419, 5.7, 25.018], [3.17, 6.021, 23.202], [1.417, 3.261, 24.957], [6.67, 6.021, 23.209], [4.586, 0.886, 17.433], [3.164, 3.29, 23.007], [-0.332, 4.55, 24.586], [1.329, 6.652, 17.586], [-0.33, 8.541, 23.016], [6.52, 2.134, 19.382], [-0.346, 3.487, 20.866], [3.167, 4.55, 24.588], [4.92, 1.886, 23.495], [8.406, 4.668, 20.945], [5.114, 4.688, 20.768], [6.672, 9.804, 24.6], [4.938, 2.182, 21.368], [1.42, 1.885, 23.488], [6.659, 8.737, 20.817], [1.424, 8.512, 24.966], [8.419, 3.262, 24.961], [-0.334, 3.292, 23.004], [1.379, 6.022, 19.727], [4.711, 6.23, 19.523], [-0.289, 8.796, 20.947], [8.447, 2.152, 21.296], [6.669, 3.295, 23.009], [6.671, 0.771, 23.21], [8.422, 8.513, 24.974], [-0.172, 2.126, 19.296], [1.476, 7.369, 21.366], [6.669, 4.551, 24.593], [6.715, 3.422, 20.888], [3.139, 8.823, 20.948], [8.446, 7.361, 21.336], [8.426, 0.454, 25.021], [8.529, 6.193, 19.587], [8.489, 9.81, 20.941], [3.074, 4.942, 19.389], [1.414, 9.987, 21.268], [0.201, 9.896, 19.035], [3.179, 8.544, 23.014], [2.978, 7.525, 19.282], [8.422, 7.14, 23.502], [6.722, 5.236, 16.921], [8.768, 6.589, 17.445], [4.802, 7.419, 21.277], [7.892, 5.653, 12.099], [2.685, 9.437, 16.508], [5.008, 5.792, 17.561], [4.839, 9.952, 21.06], [9.343, 8.218, 10.229], [3.116, 0.782, 16.31], [3.644, 3.024, 14.866], [3.024, 4.66, 15.276], [1.356, 4.628, 21.192], [9.793, 2.104, 15.083], [7.253, 4.759, 18.668], [7.618, 2.362, 15.912], [1.32, 4.174, 15.833], [6.091, 3.402, 16.58], [8.785, 6.392, 14.493], [-0.021, 2.991, 17.198], [6.527, 10.021, 19.235], [8.332, 0.835, 19.412], [0.398, 7.117, 10.736], [-0.238, 6.726, 16.312]]}, "notes_on_the_results": {"known_limit": "Where our DFT code holds a lanthanide's 4f shell in the core, it uses pslibrary's PAW files with an added f projector. That projector was set by agreement with VASP, so a repeat in VASP isn't wholly independent. "}, "run_times": ["melt and quench of 2 cells with the learned potential PET-MAD, 64 runs (167 atoms): 2,079 to 9,464 s each on 4 vCPUs (AMD EPYC, Intel Xeon).", "r²SCAN relaxation in our DFT code, 127 runs (167 atoms): 166 to 764 s each on 16 vCPUs (AMD EPYC, Intel Xeon).", "HSE06 single point in our DFT code, 4 runs (167 atoms): 463 to 773 s each on 16 vCPUs (AMD EPYC)."]}